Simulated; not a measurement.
{"formula": "Zr2Ni9In", "space_group": "P4/mmm", "property": "relaxed structure and formation energy", "method": {"name": "r²SCAN", "program": "dft", "known_error": "On magnetic metals in our tests, it missed measured formation enthalpies by 0.08 eV per atom and volumes by 2% on average. Its competing phases and elements may have used any of our builds. Put on one zero, their energies agreed within 0.13 meV per atom in nine of ten, but about one magnetic run in fifty ended in another state."}, "notes": ["A learned potential took the relaxation's first steps, and DFT finished it. No distortion of lower symmetry was looked for, except any that an order of spins or orbitals brings, so the crystal may be unstable against one.", "The hull is built from a list of measured and predicted phases of these elements, in the same method. Most of those were relaxed by a learned potential and then loosely by DFT, which in a few left the potential's cell as it was.", "In our tests the cohesive energies of 22 transition metals missed by 0.4 eV per atom on average, and a compound carries its elements' errors in proportion.", "The states at the Fermi level are averaged over about 0.1 eV.", "A label such as Ni1 counts that element's sites, in the structure's order.", "The formation energy is relative to ω-Zr (lower in r²SCAN than its usual form), ferromagnetic fcc Ni and tetragonal In.", "Our list of phases has no other structure of this formula, so none was compared."], "caution": "Some of these results are doubtful; see the notes after them.", "values": {"formation_energy_eV_per_atom": -0.3, "energy_above_hull_meV_per_atom": 42, "cohesive_energy_eV_per_atom": 4.94, "band_gap_eV": 0.0, "states_at_fermi_level_per_eV_per_atom": 0.47, "unenhanced_sommerfeld_coefficient_mJ_per_K2_per_mol_of_atoms": 1.11, "density_g_per_cm3": 8.97, "volume_Å3_per_atom": 12.73, "magnetic_order": "ferromagnetic", "kind_of_order_is_decided_in_this_method": false, "net_moment_μB_per_formula_unit": 0.37, "dimensions_of_bonding": 3, "is_polar": false, "nearest_neighbours_Å": {"Zr–Ni": 2.6, "Ni–Ni": 2.61, "Ni–In": 2.62}, "neighbours": {"Zr": "12 Ni (4 at 2.60, 4 at 2.63 and 4 at 2.64 Å) [cuboctahedron]", "Ni1": "8 Ni at 2.62 Å and 4 In at 2.63 Å [cuboctahedron]", "Ni2": "8 Ni at 2.63 Å and 4 Zr at 2.64 Å [cuboctahedron]", "Ni3": "8 Ni (4 at 2.61 and 4 at 2.63 Å) and 4 Zr at 2.63 Å [cuboctahedron]", "Ni4": "2 Zr at 2.60 Å, 8 Ni (2 at 2.61, 2 at 2.62 and 4 at 2.63 Å) and 2 In at 2.62 Å [cuboctahedron]", "In": "12 Ni (8 at 2.62 and 4 at 2.63 Å) [cuboctahedron]"}, "shortest_distances_of_other_pairs_Å": {"Zr–In": 3.67, "Zr–Zr": 3.71, "In–In": 3.71}, "lowest_mixture_of_other_formulas": [{"formula": "ZrNi5", "space_group": "F-43m", "share_of_atoms": 0.5, "formation_energy_eV_per_atom": -0.302, "structure_is_from": "the Materials Project"}, {"formula": "ZrNi4In", "space_group": "F-43m", "share_of_atoms": 0.5, "formation_energy_eV_per_atom": -0.382, "structure_is_from": "the Materials Project"}], "energy_above_that_mixture_meV_per_atom": 42}, "structure": {"cell": {"a": 3.713, "c": 11.081}, "sites": [["Zr", "2g", 0, 0, 0.3308], ["Ni", "1c", 0.5, 0.5, 0], ["Ni", "2e", 0, 0.5, 0.5], ["Ni", "2h", 0.5, 0.5, 0.3325], ["Ni", "4i", 0, 0.5, 0.1664], ["In", "1a", 0, 0, 0]], "relaxed_in": "r²SCAN", "before_relaxation": {"source": "a calculated one from the Alexandria database", "space_group": "P4/mmm", "cell": {"a": 3.753, "c": 11.229}, "sites": [["Zr", "2g", 0, 0, 0.3314], ["Ni", "1c", 0.5, 0.5, 0], ["Ni", "2e", 0, 0.5, 0.5], ["Ni", "2h", 0.5, 0.5, 0.333], ["Ni", "4i", 0, 0.5, 0.1673], ["In", "1a", 0, 0, 0]]}}, "notes_on_the_results": {"notes": ["The magnetic order is undecided, since the lowest states are too close to rank with confidence. DFT often gives a metal weak moments that the real one lacks, so this one's may not be real."]}, "run_times": {"relaxation_and_ground_state": ["The learned potential PET-OMat, first guess at the structure, which DFT may not use (12 atoms): 7 s on 4 vCPUs (Intel Xeon).", "r²SCAN single point, 6 runs (12 atoms): from 9 s (196 k-points, light settings) to 16 s (200 k-points, spin-polarised, light settings) on 4 vCPUs (AMD EPYC), summing to 77 s.", "r²SCAN single point, 6 runs (spin-polarised): from 11 s (24 atoms, 98 k-points, light settings) to 33 s (24 atoms, 128 k-points, light settings) on 16 vCPUs (AMD EPYC), summing to 2.0 min.", "r²SCAN relaxation (12 atoms, 256 k-points, spin-polarised, 6 steps): 16 s on 16 vCPUs (AMD EPYC).", "r²SCAN single point with band energies (12 atoms, 588 k-points, bands at 149 k-points, spin-polarised): 21 s on 16 vCPUs (AMD EPYC).", "Together these used 48 vCPU-minutes."]}}